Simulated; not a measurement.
{"formula": "ZnWO3F2", "space_group": "Cmcm", "property": "point defect", "of": {"defect": "Tm on Zn's site"}, "method": {"name": "DD-RSH-CAM supercell at one k-point, with the atoms held where r²SCAN left them after a search in PBEsol, and corrected for its size, with the 4f electrons of Tm held in the core, as many as Tm³⁺ has", "program": "VASP 6.6.1, with our DFT code for the band gap and the permittivities, and pydefect 0.10.1 for the correction", "known_error": "This sort of defect wasn't checked systematically, but donors' levels deeper than 0.1 eV were 0.4 eV from measured ones on average, and anion vacancies' 0.2 eV; any level at which the 4f shell of Tm gains or loses an electron is missing, and so is any charge that needs one."}, "notes": ["Charges from +1 to −1 were calculated, in a supercell of 70 atoms whose images lie 9.6 Å apart. There, at one mean-value k-point, away from Γ, VASP relaxed ten defect structures with PBEsol, and then, with r²SCAN, the best at each charge that the defect held. A relaxation stops, often at its first step in the second functional, once it is predicted to gain under 4 meV more in the first or 8 meV in the second, and that gain is counted. One that runs out of steps may have up to 50 meV left. The size correction (after Kumagai and Oba) uses a static permittivity of 9 to 62 by axis.", "Only the nearest neighbours are listed, so longer bonds may be left out.", "The remaining notes are on the crystal's structure and ground state.", "In a wide-gap oxide of Ti, V, Nb, Ta, Mo or W, the gap in r²SCAN is typically 0 to 15% below the measured edge of absorption, by our tests."], "caution": "Some of these results are doubtful; see the notes after them.", "values": {"host_band_gap_eV": 6.8, "stable_charges": [1, 0], "further_charges_may_be_stable": true, "transition_levels": [{"charges": "+1/0", "above_valence_band_eV": 5.69, "below_conduction_band_eV": 1.12}]}, "structure": {"cell": {"a": 3.655, "b": 10.042, "c": 9.627}, "sites": [["Zn", "4a", 0, 0, 0], ["W", "4c", 0, 0.2686, 0.25], ["O", "4c", 0, 0.8136, 0.25], ["O", "8f", 0, 0.157, 0.11], ["F", "8f", 0, 0.4296, 0.1095]], "relaxed_in": "r²SCAN", "starting_structure": "a calculated one from the Open Quantum Materials Database"}, "ground_state": {"method": "r²SCAN", "program": "our DFT code", "energy_above_hull_meV_per_atom": 14, "magnetic_order": "none"}, "notes_on_the_results": {"notes": ["VASP then ran DD-RSH-CAM on two of the defect's structures and on the perfect cell, with the atoms held. Those are the states that were stable in r²SCAN or might become so, and the hybrid hasn't tested any other charge. The valence-band top is the perfect cell's highest level, moved by r²SCAN's step from its k-point to the true top, and the gap of 6.8 eV is DD-RSH-CAM's by our DFT code. These values leave out spin–orbit coupling, which narrows the ground state's gap by 0.03 eV. DD-RSH-CAM's share of exact exchange falls from 100% at short range to 28% at long range, which is the inverse of the crystal's electronic permittivity, and is half way between at 0.4 Å. Where a band edge is made of d levels whose shell isn't full, DD-RSH-CAM's gap can be far too wide: by 1 to 3 eV in the monoxides from MnO to NiO (Liu et al., 2020, J. Phys.: Condens. Matter 32, 015502). In our tests it is 0.7 eV too wide in TiO₂, whose shell is empty, and in LiCoO₂, whose cobalt has no moment, it is 6.5 eV where HSE06 gives 4.2.", "As the Fermi level rises through the gap, the defect's charge goes from +1 to 0. (+1/0) lies 5.69 eV above the valence-band top and 1.12 eV below the conduction-band bottom. No negative state was found to be stable in the gap (but no starting structure put a second electron into the first one's distortion).", "Counting from the valence-band top, the study from r²SCAN's energies, in HSE06's gap of 5.0 eV, has (+1/0) at 4.39 eV. That puts (+1/0) 0.65 eV below HSE06's conduction-band bottom. That study's energy at a charge of 0 isn't plain r²SCAN's, whose self-interaction tends to spread a carrier. The trapped electron's energy is taken from its orbital, as calculated in the same structure without that carrier.", "At a charge of +1, it has 3 O at 2.13 to 2.40 Å and 4 F at 2.21 Å, where Zn had 2 O at 1.90 Å and 4 F at 2.22 Å, and lies 0.3 Å off the site. At a charge of 0, with one unpaired electron and 70% of the atoms' spin on one W, it has 3 O at 2.03 to 2.43 Å and 4 F at 2.23 Å, where Zn had 2 O at 1.90 Å and 4 F at 2.22 Å, and lies 0.3 Å off the site.", "At a charge of 0, DD-RSH-CAM leaves a force of 1.6 eV/Å, net of any in the perfect cell, on an atom, so that state might gain up to some tenths of an eV by relaxing. With self-interaction taken out, the study in r²SCAN traps an electron 0.65 eV from the conduction-band bottom, at a charge of 0. Methods can differ by half an eV or more on such a carrier, even on one structure.", "The 4f electrons of Tm are held in the core, so any band edge, level or trapping that they would bring is left out. At a charge of −1 the extra electrons spread widely from each of the search's usual starting structures that settled in PBEsol, whose conduction band lies too low. So four distorted starting structures were relaxed again at a k-point where that band lies 0.12 eV higher. None gave a settled structure with those electrons localised in the gap. A DX centre isn't ruled out.", "The remaining notes are on the crystal's structure and ground state.", "The crystal's relaxation began in space group P2_1/m with 14 atoms in the primitive cell, and ended within 0.03 Å of the higher symmetry of space group Cmcm."]}, "run_times": {"this_property": ["Our DFT code, r²SCAN DFPT permittivity and Born charges with their ground state (14 atoms, 60 k-points, further k-points of its own for the field's response): 16 s on 16 vCPUs (AMD EPYC).", "Our DFT code, RPA@r²SCAN dielectric matrix at one q-point with its ground state (14 atoms, 6 k-points, 737 empty bands, 150 eV screening cutoff): 23 s on 16 vCPUs (Intel Xeon).", "Our DFT code, DD-RSH-CAM single point (14 atoms, 30 k-points): 24 s on 16 vCPUs (AMD EPYC).", "Our DFT code, DD-RSH-CAM's screened stand-in single point with band energies (14 atoms, 30 k-points, bands at 7 k-points): 1.9 min on 16 vCPUs (Intel Xeon).", "Our DFT code, r²SCAN single point, 2 runs (14 atoms): 8 s (60 k-points) and 16 s (234 k-points) on 4 vCPUs (AMD EPYC).", "Our DFT code, HSE06 single point with band energies (14 atoms, 30 k-points, bands at 7 k-points): 61 s on 16 vCPUs (AMD EPYC).", "Our DFT code, r²SCAN single point with band energies (14 atoms, 108 k-points, bands at 4 k-points): 12 s on 4 vCPUs (AMD EPYC).", "Our DFT code, r²SCAN DFPT Γ-point phonons, permittivity and Born charges with their ground state (14 atoms, 60 k-points, further k-points of its own for the field's response): 36 s on 16 vCPUs (AMD EPYC).", "pydefect, finite-size charge corrections, 17 runs: 2 to 4 s each on 4 vCPUs, summing to 48 s.", "Its runs, timed or not, include those on the perfect crystal, and the semilocal search for the defect's structures."]}}